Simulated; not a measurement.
{"formula": "LaMgRh", "space_group": "Pnma", "property": "surface energy and work function", "of": {"face": "(1 0 1)", "termination": "Mg, with Rh at 0.31 Å beneath it as cut"}, "method": {"name": "r²SCAN on a slab", "program": "dft"}, "notes": ["The slab is bare and stoichiometric. A learned potential (PET-OMat) chose its cut and starting positions, from which r²SCAN relaxed it."], "caution": "Some of these results are doubtful; see the notes after them.", "values": {"surface_energy_J_per_m2": null, "work_function_eV": null}, "structure": {"cell": {"a": 7.669, "b": 4.172, "c": 16.936}, "sites": [["La", "4c", 0.0485, 0.25, 0.2196], ["La", "4c", 0.167, 0.25, 0.4387], ["Mg", "4c", 0.1335, 0.25, 0.6479], ["Mg", "4c", 0.4946, 0.25, 0.5633], ["Rh", "4c", 0.2439, 0.25, 0.0616], ["Rh", "4c", 0.2552, 0.25, 0.8138]], "relaxed_in": "r²SCAN", "starting_structure": "a measured one from the Crystallography Open Database", "slab": {"atoms": 48, "thickness_A": 14.0, "surface_cell": {"a": 4.17, "b": 18.59, "gamma": 90.0}}}, "ground_state": {"method": "r²SCAN", "program": "dft", "energy_above_hull_meV_per_atom": 0, "magnetic_order": "none"}, "notes_on_the_results": {"notes": ["More than 3.5 Å below the face, neighbouring atoms move 0.6 Å against each other as the slab relaxes, so it may no longer be a piece of this crystal. So its figures are unreliable, and none is given as a value.", "The cut breaks 12.9 La–Mg (3.43 to 3.55 Å), 10.3 La–La (3.82 to 3.97 Å), 10.3 La–Rh (3.03 to 3.25 Å), 7.7 Mg–Rh (2.72 to 2.97 Å) and 2.6 Mg–Mg (3.12 Å) bonds per nm², for the two new faces together."], "on_the_method": {"known_error": "None applies, since it gives no value."}}, "run_times": {"this_property": ["The learned potential PET-OMat, first guess at the structure, which DFT may not use (24 atoms): 11 s on 4 vCPUs (AMD EPYC).", "The learned potential PET-OMat, screening and relaxations of candidate slabs, 4 runs: from 49 s (at most 112 atoms, 1 face) to 7.7 min (at most 112 atoms, 14 faces) on 16 vCPUs, summing to 11 min.", "r²SCAN relaxation in a fixed cell, 6 runs (cell with vacuum): from 50 s (24 atoms, 45 k-points, 6 steps) to 6.8 min (96 atoms, 18 k-points, 7 steps) on 16 vCPUs, summing to 14 min.", "r²SCAN single point, 10 runs: from 45 s (24 atoms, 104 k-points, cell with vacuum) to 3.7 min (96 atoms, 26 k-points, cell with vacuum) on 16 vCPUs (Intel Xeon), summing to 17 min.", "Together these used 11 vCPU-hours.", "These runs were for 6 cuts of its faces together."]}}